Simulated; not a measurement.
{"formula": "La4IrPt", "space_group": "C2/m", "property": "electric field gradients and quadrupole couplings", "method": {"name": "r²SCAN", "program": "dft", "known_error": "These runs use's own PAW data, which differ from the ground state's."}, "notes": ["The gradients are for atoms at rest. Vzz is the tensor's principal value of largest size. A coupling is the size of eQVzz/h, for the isotope's tabulated quadrupole moment Q (Stone, IAEA, INDC(NDS)-0833, 2021). A site's number counts its element's sites in the structure's order.", "Spin–orbit coupling is left out, which can move the gradients at and beside Ir and Pt. In our tests it moved some heavy elements' by next to nothing, and Bi's in Bi₂Se₃ by over half.", "At La1, La2, La3 and Pt, a coarser mesh of k-points may change the gradient by up to a quarter, or by 0.04 × 10²¹ V/m² where it is small.", "We haven't compared a gradient at Pt with measurement, so the known error doesn't cover it."], "values": {"sites": {"La1": {"Vzz_1e21_V_per_m2": 5.75, "asymmetry": 0.68, "isotope": "139La", "quadrupole_coupling_size_MHz": 28.6, "highest_NQR_line_MHz": 5.84}, "La2": {"Vzz_1e21_V_per_m2": 8.71, "asymmetry": 0.14, "isotope": "139La", "quadrupole_coupling_size_MHz": 43.4, "highest_NQR_line_MHz": 9.28}, "La3": {"Vzz_1e21_V_per_m2": 7.39, "asymmetry": 0.13, "isotope": "139La", "quadrupole_coupling_size_MHz": 36.8, "highest_NQR_line_MHz": 7.87}, "Ir": {"Vzz_1e21_V_per_m2": -37.7, "asymmetry": 0.75, "Vzz_axis": "at 83° to its shortest bond (to La)", "isotope": "191Ir", "quadrupole_coupling_size_MHz": 745, "highest_NQR_line_MHz": 406}, "Pt": {"Vzz_1e21_V_per_m2": 29.0, "asymmetry": 0.12}}}, "structure": {"cell": {"a": 11.955, "b": 9.265, "c": 7.46, "beta": 111.73}, "sites": [["La", "4i", 0.0968, 0, 0.7614], ["La", "4i", 0.345, 0, 0.2364], ["La", "8j", 0.128, 0.2887, 0.2458], ["Ir", "4e", 0.25, 0.25, 0], ["Pt", "4i", 0.1963, 0, 0.4679]], "relaxed_in": "r²SCAN", "starting_structure": "a calculated one from the Alexandria database"}, "ground_state": {"method": "r²SCAN", "program": "dft", "energy_above_hull_meV_per_atom": 22, "magnetic_order": "none"}, "notes_on_the_results": {"notes": ["By Löwdin's projections in the DFT code, Ir's d orbitals hold 8.05 electrons, and dxy + dx²−y² − (dxz + dyz)/2 − dz² is −0.05, with z along the axis of Vzz. These counts move charge from anions to cations, so they compare only between sites with like neighbours, and to about 0.03 electron. A positive imbalance makes Vzz more positive, but uneven p orbitals, which aren't counted, often outweigh it.", "The gradient at Pt is what is left of large parts that cancel.", "The gradient at Ir is less sure than the known error says."]}, "run_times": {"this_property": ["r²SCAN single point with electric field gradients (12 atoms, 490 k-points): 4.4 min on 4 vCPUs (Intel Xeon).", "r²SCAN single point with electric field gradients on a coarser k-mesh as a check (12 atoms, 252 k-points): 86 s on 4 vCPUs (Intel Xeon).", "r²SCAN single point (12 atoms, 252 k-points): 35 s on 16 vCPUs (AMD EPYC).", "Together these used 33 vCPU-minutes."]}}